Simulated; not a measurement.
{"formula": "Rb4Pu3SnTe8", "space_group": "R-3m", "property": "relaxed structure and formation energy", "method": {"name": "r²SCAN+rVV10", "program": "dft", "known_error": "On compounds of Pa to Cm in our tests, with or without rVV10, it missed over 50 measured formation enthalpies by 0.07 to 0.08 eV per atom and 147 volumes by 2.2% on average."}, "notes": ["A learned potential took the relaxation's first steps, and DFT finished it. No distortion of lower symmetry was looked for, except any that an order of spins or orbitals brings, so the crystal may be unstable against one.", "The values with spin–orbit coupling rest on a further run, with no atom moved and the spins started along c. All the others leave it out. With Pa to Cm we haven't tested the coupling's effect on the formation energy against measurement, and it can differ much between functionals and between programs.", "The hull is built from a list of measured and predicted phases of these elements, in the same method. Most of those were relaxed by a learned potential and then loosely by DFT, which in a few left the potential's cell as it was.", "In our tests the cohesive energies of Th to Cm missed by up to 1 eV per atom.", "The density takes Pu's mass number as 244.", "The states at the Fermi level are averaged over about 0.1 eV.", "A label such as Rb1 counts that element's sites, in the structure's order.", "The formation energy is relative to bcc Rb, distorted δ-Pu (not its usual form, antiferromagnetic in r²SCAN+rVV10, unlike the real metal), grey Sn and trigonal Te.", "Our list of phases has no other structure of this formula, so none was compared.", "A partly filled 5f shell has several states in r²SCAN, and a calculation can end in one that is up to 0.1 eV per atom above the lowest, with another gap and another ranking of the magnetic orders. In our tests, r²SCAN's volumes for metals with moments on plutonium ran from 6% too small to 10% too large.", "The moments on plutonium are the spins alone, without the orbital moment, which opposes the spin and is usually as large or larger. The real moments on plutonium, and their order, may be quite different, and in many such metals they vanish. With five 5f electrons plutonium's real moment is about 1 μB at most, and with six it is zero, so a larger spin here doesn't mean a larger real moment.", "Plutonium has no stable isotope, so this crystal is radioactive.", "DFT can miss strong correlation in the 5f bands of plutonium, so the real states at the Fermi level may be quite different.", "r²SCAN+rVV10 can give a metal moments that are too large, or that the real one lacks, and can choose the wrong order."], "caution": "Some of these results are doubtful; see the notes after them.", "values": {"formation_energy_eV_per_atom": -1.246, "energy_above_hull_meV_per_atom": 21, "cohesive_energy_eV_per_atom": 3.62, "band_gap_eV": 0.0, "states_at_fermi_level_per_eV_per_atom": 0.73, "unenhanced_sommerfeld_coefficient_mJ_per_K2_per_mol_of_atoms": 1.71, "density_g_per_cm3": 6.0, "volume_Å3_per_atom": 38.26, "magnetic_order": "ferromagnetic", "kind_of_order_is_decided_in_this_method": false, "net_moment_μB_per_formula_unit": 14.04, "formation_energy_with_spin_orbit_eV_per_atom": -1.236, "band_gap_with_spin_orbit_eV": 0.0, "states_at_fermi_level_with_spin_orbit_per_eV_per_atom": 0.65, "dimensions_of_bonding": 3, "is_polar": false, "nearest_neighbours_Å": {"Pu–Te": 3.12, "Sn–Te": 3.19, "Rb–Te": 3.6}, "neighbours": {"Rb1": "6 Te at 3.60 Å [RbTe₆ octahedron, angles 77 to 103°]", "Rb2": "6 Te (2 at 3.64 and 4 at 3.66 Å) [RbTe₆ octahedron, angles 78 to 102°]", "Pu": "6 Te (4 at 3.12 and 2 at 3.14 Å) [PuTe₆ octahedron, angles 85 to 95°]", "Sn": "6 Te at 3.19 Å [SnTe₆ octahedron, angles 85 to 95°]", "Te1": "3 Pu at 3.14 Å and 3 Rb at 3.64 Å", "Te2": "2 Pu at 3.12 Å, 1 Sn at 3.19 Å and 3 Rb (1 at 3.60 and 2 at 3.66 Å)"}, "lowest_mixture_of_other_formulas": [{"formula": "RbPuTe2", "space_group": "R-3m", "share_of_atoms": 0.75, "formation_energy_eV_per_atom": -1.453, "structure_is_by_analogy": true}, {"formula": "Rb2SnTe3", "space_group": "Cmce", "share_of_atoms": 0.188, "formation_energy_eV_per_atom": -0.848, "structure_is_by_analogy": true}, {"formula": "SnTe", "space_group": "Fm-3m", "share_of_atoms": 0.062, "formation_energy_eV_per_atom": -0.283, "structure_is_from": "the Materials Project"}], "energy_above_that_mixture_meV_per_atom": 21}, "structure": {"cell": {"a": 9.207, "c": 25.017}, "sites": [["Rb", "3a", 0, 0, 0], ["Rb", "9e", 0.5, 0, 0], ["Pu", "9d", 0.5, 0, 0.5], ["Sn", "3b", 0, 0, 0.5], ["Te", "6c", 0, 0, 0.2338], ["Te", "18h", 0.1629, 0.8371, 0.0995]], "relaxed_in": "r²SCAN+rVV10", "before_relaxation": {"source": "a calculated one from the Alexandria database", "space_group": "R-3m", "cell": {"a": 9.274, "c": 25.273}, "sites": [["Rb", "3a", 0, 0, 0], ["Rb", "9e", 0.5, 0, 0], ["Pu", "9d", 0.5, 0, 0.5], ["Sn", "3b", 0, 0, 0.5], ["Te", "6c", 0, 0, 0.2327], ["Te", "18h", 0.1627, 0.8373, 0.1011]]}}, "notes_on_the_results": {"notes": ["Another state ties with parallel spins, which are shown by convention.", "Through its 6 Te, Pu shares edges with 4 Pu and 2 Sn. Through its 6 Te, Sn shares edges with 6 Pu. That count leaves out Rb.", "The magnetic order is undecided, since the lowest states are too close to rank with confidence."]}, "run_times": {"relaxation_and_ground_state": ["The learned potential PET-OMat, first guess at the structure, which DFT may not use (16 atoms): 7 s on 4 vCPUs (Intel Xeon).", "r²SCAN+rVV10 single point (16 atoms, 16 k-points, spin-polarised): 5.0 min on 4 vCPUs (Intel Xeon).", "r²SCAN+rVV10 single point, 6 runs (spin-polarised, light settings): from 1.9 min (16 atoms, 98 k-points) to 12 min (32 atoms, 54 k-points) on 16 vCPUs, summing to 26 min.", "r²SCAN+rVV10 single point (64 atoms, 64 k-points, spin-polarised, light settings): 35 min on 32 vCPUs (Intel Xeon).", "r²SCAN+rVV10 relaxation, 4 runs (spin-polarised): from 5.6 min (16 atoms, 432 k-points, 2 steps) to 30 min (32 atoms, 256 k-points, 2 steps) on 16 vCPUs, summing to 56 min.", "r²SCAN+rVV10 single point with band energies, 3 runs (16 atoms, 8×8×8 k-mesh, spin-polarised): from 7.3 min (bands at 18 k-points) to 15 min (bands at 60 k-points) on 16 vCPUs (Intel Xeon), summing to 30 min.", "r²SCAN+rVV10 single point with density of states (16 atoms, 50 k-points, 400-point k-mesh for the density of states, spin-polarised): 2.1 min on 16 vCPUs (Intel Xeon).", "r²SCAN+rVV10+SOC single point with density of states (16 atoms, 50 k-points, 400-point k-mesh for the density of states): 16 min on 16 vCPUs (Intel Xeon).", "Together these used 54 vCPU-hours."]}}